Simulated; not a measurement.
{"formula": "Fe3Ir", "space_group": "Immm", "property": "electric field gradients and quadrupole couplings", "method": {"name": "r²SCAN", "program": "dft", "known_error": "These runs use the DFT code's usual PAW data, as the ground state did."}, "notes": ["The gradients are for atoms at rest. Vzz is the tensor's principal value of largest size. A coupling is the size of eQVzz/h, for the isotope's tabulated quadrupole moment Q (Stone, IAEA, INDC(NDS)-0833, 2021). A site's number counts its element's sites in the structure's order.", "Spin–orbit coupling is left out, which can move the gradients at and beside Ir. In our tests it moved some heavy elements' by next to nothing, and Bi's in Bi₂Se₃ by over half.", "The gradients are those of the magnetic state, whose order, uneven filling of the orbitals or slight distortion can give a site a gradient or an asymmetry that the structure's symmetry forbids. Where it makes a site's atoms differ, the largest is given. An NQR line leaves out the hyperfine field of that order, which would split it.", "The remaining notes are on the crystal's structure and ground state.", "r²SCAN puts the magnetic metals Cr, Fe and Co too low in energy beside many of their compounds, so one that has been made can seem unstable, most of all where that element is among its competing phases.", "The magnetic orders were compared without spin–orbit coupling, which is strong on Ir, and can change which is lowest.", "r²SCAN can give a metal moments that are too large, or that the real one lacks, and can choose the wrong order."], "caution": "Some of these results are doubtful; see the notes after them.", "values": {"sites": {"Fe1": {"Vzz_1e21_V_per_m2": 0.5, "asymmetry": 0.92}, "Fe2": {"Vzz_1e21_V_per_m2": -0.28, "asymmetry": 0.08}, "Ir": {"Vzz_1e21_V_per_m2": 3.11, "asymmetry": 0.31, "Vzz_axis": "along a", "isotope": "191Ir", "quadrupole_coupling_size_MHz": 61.4, "highest_NQR_line_MHz": 31.2}}}, "structure": {"cell": {"a": 2.918, "b": 4.172, "c": 8.342}, "sites": [["Fe", "2a", 0, 0, 0], ["Fe", "4j", 0.5, 0, 0.2464], ["Ir", "2c", 0.5, 0.5, 0]], "relaxed_in": "r²SCAN", "starting_structure": "a calculated one from the Alexandria database"}, "ground_state": {"method": "r²SCAN", "program": "dft", "energy_above_hull_meV_per_atom": 7, "magnetic_order": "ferromagnetic"}, "notes_on_the_results": {"notes": ["By Löwdin's projections in the DFT code, Ir's d orbitals hold 8.13 electrons, and dxy + dx²−y² − (dxz + dyz)/2 − dz² is +0.05, with z along the axis of Vzz. These counts move charge from anions to cations, so they compare only between sites with like neighbours, and to about 0.03 electron. A positive imbalance makes Vzz more positive, but uneven p orbitals, which aren't counted, often outweigh it.", "The gradient at Ir is less sure than the known error says.", "At Fe1 and Fe2, a coarser mesh of k-points may change the gradient by up to a quarter, or by 0.04 × 10²¹ V/m² where it is small.", "Where the asymmetry is near 1, Vzz's sign and axis say little.", "The remaining notes are on the crystal's structure and ground state.", "The crystal lies 7 meV per atom above another structure of this formula, one built by analogy with a form of Fe₃Co, in space group P4/mmm."]}, "run_times": {"this_property": ["r²SCAN single point with electric field gradients (4 atoms, 20,000 k-points, spin-polarised): 68 s on 16 vCPUs (Intel Xeon).", "r²SCAN single point with electric field gradients on a coarser k-mesh as a check (4 atoms, 8,192 k-points, spin-polarised): 59 s on 16 vCPUs (Intel Xeon).", "r²SCAN single point (4 atoms, 4,096 k-points, spin-polarised): 41 s on 16 vCPUs (AMD EPYC).", "Together these used 45 vCPU-minutes."]}}